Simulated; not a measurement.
{"formula": "C13H14FNO2S2Si", "space_group": "P-1", "property": "Bader charges", "method": {"name": "r²SCAN+rVV10, with Bader's analysis of an all-electron density by linearised augmented plane waves (LAPW), on the structure that was relaxed by PAW", "program": "dft", "known_error": "We give no figure for the error by LAPW, which is used since the crystal has a C–C bond under 1.3 Å. How the electrons of a short C–C bond, triple or double, are divided between its two carbons is sensitive to the method and the basis, so those carbons' own charges are less sure than an element's mean."}, "notes": ["Sites are numbered by element in the order of the structure's list, and are given only where an element's atoms differ by 0.05 e or more.", "A Bader charge is not an oxidation state: in a salt it's usually smaller, and in an alloy it also counts how the atoms share the space.", "Our own script averages the atoms' charges, and gives any maximum of the density on a bond between two like atoms of a non-metal or metalloid to those atoms.", "The remaining notes are on the crystal's structure and ground state.", "In a crystal of molecules, the gap in r²SCAN+rVV10 was typically 35 to 45% narrower than by G₀W₀ in our tests."], "values": {"mean_charges_e": {"N": -1.2, "H": 0.04, "Si": 2.97, "C": -0.15, "O": -1.36, "S": 1.52, "F": -0.65}, "charges_of_unlike_sites_e": {"H1": 0.03, "H2": 0.03, "H3": 0.01, "H4": 0.05, "H5": 0.14, "H6": 0.03, "H7": 0.03, "H8": 0.01, "H9": 0.01, "H10": 0.05, "H11": 0.02, "H12": 0.02, "H13": 0.01, "H14": 0.11, "C1": 0.35, "C2": 0.47, "C3": 0.0, "C4": -0.01, "C5": 0.56, "C6": -0.78, "C7": -0.21, "C8": -0.51, "C9": 0.0, "C10": 0.02, "C11": -0.34, "C12": -0.75, "C13": -0.76, "S1": 2.68, "S2": 0.35}, "mean_basin_volumes_Å3": {"N": 16.1, "H": 6.9, "Si": 4.4, "C": 12.1, "O": 18.3, "S": 15.6, "F": 15.4}}, "structure": {"cell": {"a": 6.926, "b": 8.569, "c": 13.303, "alpha": 74.7, "beta": 75.69, "gamma": 87.06}, "sites": [["N", "2i", 0.1007, 0.3421, 0.1549], ["H", "2i", 0.0831, 0.8082, 0.1148], ["H", "2i", 0.0759, 0.1471, 0.6806], ["H", "2i", 0.1113, 0.9473, 0.7525], ["H", "2i", 0.1775, 0.2212, 0.9791], ["H", "2i", 0.1871, 0.3232, 0.4853], ["H", "2i", 0.1669, -0.0012, 0.6108], ["H", "2i", 0.3357, 0.6725, 0.4271], ["H", "2i", 0.3877, 0.8703, 0.1925], ["H", "2i", 0.3864, 0.2355, 0.8201], ["H", "2i", 0.4296, 0.7302, 0.0489], ["H", "2i", 0.3849, 0.0217, 0.8742], ["H", "2i", 0.4137, 0.3852, 0.5797], ["H", "2i", 0.4644, 0.7283, 0.5116], ["H", "2i", 0.4695, 0.3701, 0.1141], ["Si", "2i", 0.4317, 0.0997, 0.6756], ["C", "2i", 0.0032, 0.3989, 0.2337], ["C", "2i", 0.0284, 0.6838, 0.9026], ["C", "2i", 0.0245, 0.2547, 0.0069], ["C", "2i", 0.1215, 0.7614, 0.0442], ["C", "2i", 0.1432, 0.2751, 0.4254], ["C", "2i", 0.1729, 0.0423, 0.6801], ["C", "2i", 0.2295, 0.6431, 0.8641], ["C", "2i", 0.2818, 0.1621, 0.3864], ["C", "2i", 0.3193, 0.7179, 0.0062], ["C", "2i", 0.3768, 0.6599, 0.9156], ["C", "2i", 0.3994, 0.0631, 0.3581], ["C", "2i", 0.4552, 0.1223, 0.8077], ["C", "2i", 0.4803, 0.7114, 0.4314], ["O", "2i", 0.0186, 0.4384, 0.6268], ["O", "2i", 0.3198, 0.5182, 0.2633], ["S", "2i", 0.1213, 0.4604, 0.3205], ["S", "2i", 0.2508, 0.5734, 0.7513], ["F", "2i", 0.0471, 0.7896, 0.5317]], "relaxed_in": "r²SCAN+rVV10", "starting_structure": "a measured one from the Crystallography Open Database"}, "ground_state": {"method": "r²SCAN+rVV10", "program": "dft", "energy_above_hull_meV_per_atom": 390, "magnetic_order": "none"}, "notes_on_the_results": {"notes": ["The basins leave out 3% of the cell, where the density is under 0.001 electrons per bohr³."]}, "run_times": {"this_property": ["r²SCAN+rVV10 all-electron LAPW single point with Bader charges (68 atoms, 72 k-points): 15 min on 16 vCPUs (Intel Xeon)."]}}